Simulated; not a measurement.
{"formula": "FrPdIO6", "space_group": "P312", "property": "refractive index and optical absorption", "method": {"name": "r²SCAN by independent particles, moved to HSE06's gap, without excitons, local fields, phonons or spin–orbit coupling", "program": "dft", "known_error": "In our tests on 54 crystals with direct gaps over 1.2 eV, it missed the refractive index measured below the gap by 3% on average, while Abbe numbers were about a quarter too high, and absorption near the edge was often only half the measured."}, "notes": ["If p, d or f levels of I form a band edge, spin–orbit coupling mixes them, which can brighten a weak or forbidden transition, though not one that parity forbids, and can shrink the spread between polarisations.", "If this gap lies between the filled and the empty d levels of Pd, excitations within that shell can absorb light far below it.", "The onsets share the error of HSE06's gap. We have no test on such crystals, and in our tests on nine compounds of Pd, Pt or Ir without moments, none an oxide, fluoride or chloride, HSE06 missed the measured gap by 0.3 eV on average, either way.", "Coordinates of k are in the reciprocal axes of the conventional cell.", "The remaining notes are on the crystal's structure and ground state.", "Nearly all the compounds of Fr from which the hull is built are copies of like elements' compounds, so a missing competing phase is likelier than usual.", "In our tests on compounds of Rh, Ir, Pd, Pt or Au with oxygen or a halogen, the gap in r²SCAN was typically 30 to 50% narrower than HSE06's, which may itself be too wide."], "caution": "Some of these results are doubtful; see the notes after them.", "structure": {"cell": {"a": 5.161, "c": 7.033}, "sites": [["Fr", "1a", 0, 0, 0], ["Pd", "1d", "1/3", "2/3", 0.5], ["I", "1f", "2/3", "1/3", 0.5], ["O", "6l", 0.3793, 0.0153, 0.6529]], "relaxed_in": "r²SCAN", "starting_structure": "a guess, made by putting other elements into another crystal's structure, with its cell estimated from like compounds, by learned potentials and a fit to DFT's volumes"}, "values": {"refractive_index_at_long_wavelengths": 2.03, "electronic_permittivity": 4.13, "refractive_index_at_589_nm": 2.13, "refractive_index_at_589_nm_by_polarisation": {"across c": 2.22, "along c": 1.94}, "birefringence_at_long_wavelengths": 0.222, "birefringence_at_589_nm": 0.281, "abbe_number": 13, "onset_of_direct_absorption_at_1_per_μm_eV": 3.32, "onset_above_band_gap_eV": 0.04, "onset_of_direct_absorption_at_10_per_μm_eV": 3.58, "direct_absorption_at_589_nm_per_μm": 0, "efficiency_of_an_ideal_solar_cell_0.5_μm_thick_by_direct_absorption_percent": 2.1}, "ground_state": {"method": "r²SCAN", "program": "dft", "energy_above_hull_meV_per_atom": 0, "magnetic_order": "none"}, "notes_on_the_results": {"notes": ["Every transition is moved up by 1.27 eV, which makes the least direct gap 3.29 eV, as in HSE06. That is also its band gap, to within 0.02 eV.", "The transition across r²SCAN's least direct gap, at a point near k = (0.33, 0.33, 0.02), is weak: its Kane energy 2|p|²/m is 0.05 eV, as a mean over polarisations (0.00 across c and 0.16 along c). The first transition at that point whose mean Kane energy is 1 eV or more lies 2.46 eV higher.", "Some polarisation reaches 1 per μm at 3.29 eV, and at 3.39 eV all of them do, a spread of 0.10 eV. By axis, it is first reached at 3.39 eV across c and 3.29 eV along c.", "Up to 10 eV, the mean ε₂, smoothed by 0.1 eV, has 7 peaks, of which the lowest in energy and the most prominent are 4.1 at 3.9 eV, 5.6 at 4.9 eV, 4.3 at 5.9 eV and 4.3 at 6.4 eV.", "Spin–orbit coupling, which is left out, narrows the least direct gap by 0.06 eV, and may move the onsets by as much."]}, "run_times": {"this_property": ["HSE06 single point with band energies (9 atoms, 81 k-points, bands at 6 k-points): 33 s on 16 vCPUs (Intel Xeon).", "r²SCAN single point with independent-particle optics, 2 runs (9 atoms, 144 k-points): 32 s (1 k-point for the optics, 20 empty bands) and 12 min (38 empty bands, k·p interpolation between the k-points) on 4 vCPUs (Intel Xeon).", "Together these used 59 vCPU-minutes."]}}